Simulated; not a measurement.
{"formula": "LiTa3O8", "space_group": "C2/c", "property": "band gap under pressure", "method": {"name": "r²SCAN, from cells of slightly less and more volume with the shape and atoms relaxed, at 0 K", "program": "dft", "known_error": "In our tests of r²SCAN on nine mostly stiff crystals without moments, the gap's dE/d ln V was on average 1.0 eV from the measured one and its dE/dP 7 meV per GPa, though a soft crystal's error per GPa can be many times that."}, "notes": ["The slopes leave out spin–orbit coupling, which can change them.", "The remaining notes are on the crystal's structure and ground state.", "In a wide-gap oxide of Ti, V, Nb, Ta, Mo or W, the gap in r²SCAN is typically 0 to 15% below the measured edge of absorption, by our tests."], "caution": "The crystal's structure or ground state is in some doubt; see the notes after the results.", "values": {"gap_slope_with_pressure_meV_per_GPa": 8.5, "gap_slope_with_log_volume_eV": -1.01, "least_direct_gap_slope_with_log_volume_eV": -1.05, "hydrostatic_bulk_modulus_GPa": 119}, "structure": {"cell": {"a": 9.429, "b": 11.565, "c": 5.045, "beta": 90.94}, "sites": [["Li", "4e", 0, 0.1572, 0.25], ["Ta", "4e", 0, 0.6692, 0.25], ["Ta", "8f", 0.2406, 0.0868, 0.7463], ["O", "8f", 0.1166, 0.3219, 0.0754], ["O", "8f", 0.1167, 0.197, 0.6048], ["O", "8f", 0.1325, 0.4366, 0.5818], ["O", "8f", 0.1461, 0.0491, 0.064]], "relaxed_in": "r²SCAN", "starting_structure": "a measured one from the Crystallography Open Database"}, "ground_state": {"method": "r²SCAN", "program": "dft", "energy_above_hull_meV_per_atom": 0, "band_gap_eV": 3.93, "band_gap_with_spin_orbit_eV": 3.9, "magnetic_order": "none"}, "notes_on_the_results": {"notes": ["With 2% less and more volume (steps of 0.02 in ln V), and the shape and atoms relaxed, the pressure changes by +2.51 and −2.25 GPa, which is a bulk modulus of 119 GPa. Each 1% of volume changes a by 0.32%, b by 0.39% and c by 0.30%, and the angles too.", "The r²SCAN gap changes by +24 meV when squeezed and by −16 meV when stretched, so dE/d ln V is −1.01 eV and dE/dP is 8.5 meV per GPa.", "The least direct gap changes by +24 meV when squeezed and by −18 meV when stretched, so its dE/d ln V is −1.05 eV and its dE/dP is 8.8 meV per GPa.", "The remaining notes are on the crystal's structure and ground state.", "The crystal's relaxation moved far from the starting structure.", "Learned potentials relaxed some other structures of this formula and put them higher, and DFT didn't calculate them, so one may still be lower."]}, "run_times": {"this_property": ["r²SCAN relaxation in a fixed cell, 7 runs (24 atoms, 144 k-points): from 17 s (1 step) to 2.8 min (8 steps) on 16 vCPUs, summing to 8.1 min.", "r²SCAN single point with band energies, 3 runs (24 atoms, 36 k-points, bands at 55 k-points): 6 s each on 16 vCPUs (AMD EPYC), summing to 18 s.", "Together these used 2.2 vCPU-hours."]}}